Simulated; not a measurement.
{"formula": "Rb4NaCu3F12", "space_group": "I4/mmm", "property": "refractive index and optical absorption", "method": {"name": "r²SCAN by independent particles, moved to HSE06's gap, without excitons, local fields, phonons or spin–orbit coupling", "program": "dft", "known_error": "We have no test on magnets, and in our tests on 54 other crystals with direct gaps over 1.2 eV, it missed the refractive index measured below the gap by 3% on average."}, "notes": ["HSE06 can hold up moments and open a false gap in a compound of more than divalent copper that is really a metal.", "The onsets share the error of HSE06's gap. In our tests on 44 magnetic insulators of 3d metals, HSE06 missed the measured gap, mostly an edge of absorption, by 0.7 eV on average, and was usually too wide.", "The remaining notes are on the crystal's structure and ground state.", "r²SCAN can choose the wrong magnetic order, or give one to a crystal that really has none."], "caution": "Some of these results are doubtful; see the notes after them.", "values": {"refractive_index_at_long_wavelengths": 2.09, "electronic_permittivity": 4.47, "refractive_index_at_589_nm": 1.15, "refractive_index_at_589_nm_by_polarisation": {"across c": 0.82, "along c": 1.8}, "birefringence_at_long_wavelengths": 0.612, "birefringence_at_589_nm": 0.982, "abbe_number": null, "onset_of_direct_absorption_at_1_per_μm_eV": 1.61, "onset_above_band_gap_eV": 0.0, "onset_of_direct_absorption_at_10_per_μm_eV": 1.65, "direct_absorption_at_589_nm_per_μm": 36, "efficiency_of_an_ideal_solar_cell_0.5_μm_thick_by_direct_absorption_percent": 30.3}, "structure": {"cell": {"a": 8.325, "c": 8.143}, "sites": [["Rb", "8f", 0.25, 0.25, 0.25], ["Na", "2a", 0, 0, 0], ["Cu", "2b", 0, 0, 0.5], ["Cu", "4c", 0, 0.5, 0], ["F", "4d", 0, 0.5, 0.25], ["F", "4e", 0, 0, 0.2695], ["F", "8i", 0.2766, 0, 0], ["F", "8j", 0.2629, 0.5, 0]], "relaxed_in": "r²SCAN", "starting_structure": "a calculated one from the Alexandria database"}, "ground_state": {"method": "r²SCAN", "program": "dft", "energy_above_hull_meV_per_atom": 0, "magnetic_order": "antiferromagnetic", "kind_of_order_is_decided_in_this_method": false}, "notes_on_the_results": {"notes": ["Every transition is moved up by 1.21 eV, which makes the least direct gap 1.61 eV, as in HSE06. That is also its band gap. The calculated cell, of 40 atoms, is nearly 8 copies of a smaller one, whose bands it folds together, so the least direct gap here may be an indirect gap of that smaller cell.", "The transition across r²SCAN's least direct gap is allowed: its Kane energy 2|p|²/m is 1.03 eV, as a mean over polarisations (1.5 across c and 0.00 along c). That is summed over the 2 transitions within about 0.03 eV of the lowest.", "Some polarisation reaches 1 per μm at 1.61 eV, and at 2.38 eV all of them do, a spread of 0.76 eV. By axis, it is first reached at 1.61 eV across c and 2.38 eV along c.", "Up to 9 eV, the mean ε₂, smoothed by 0.1 eV, has 6 peaks, of which the lowest in energy and the most prominent are 13 at 1.9 eV, 0.94 at 3.9 eV, 1.5 at 6.2 eV and 1.6 at 6.6 eV.", "Light of 589 nm lies above the direct gap, so the index there is the real part of a complex one, which we haven't tested and which can change fast with the wavelength. The mean index doesn't rise from 656 nm to 486, where it is 2.91 and 0.93, so it has no Abbe number.", "The mean indices, the absorption, its onsets and the efficiency are from n and k averaged over the three principal polarisations, whose permittivities are the eigenvalues of the complex tensor. The electronic permittivity is the mean of those eigenvalues in the static limit, and so needn't be the mean index squared. At 589 nm the three polarisations have indices of 0.82, 0.82 and 1.80, and coefficients 4πk/λ of 54, 54 and 0.41 per μm. Where the polarisations differ much, a real film or powder can be far from their mean, depending on its grains' size and orientation. For the first and second polarisations, ε₁ is negative, and a flat face would reflect 66% of the light, so the coefficient says how fast light dies away inside the crystal, and not how much of a beam is absorbed. Strong transitions at lower photon energies push at least one polarisation's ε₁ near or below zero there. Local fields and those transitions' lifetimes would move and weaken that resonance, so the values at this wavelength are only rough.", "Sunlight (AM1.5G) offers 25.0 mA/cm² above the band gap of 1.61 eV, of which a film 500 nm thick on a mirror, with no reflection at its front, absorbs 25.0. With only the radiative loss of a perfect absorber with that gap, a film's efficiency would be 30.3%. That is as uncertain as the absorption near the edge.", "The shift exceeds the gap that it corrects, so the strength of the absorption near the edge is uncertain. Where that absorption is strong, the index is uncertain too, even at long wavelengths. In a magnet one shift for all transitions is crude, and those within an ion's own shell, which colour many such crystals, are missing.", "The remaining notes are on the crystal's structure and ground state.", "The crystal's relaxation began in space group Im-3m with 20 atoms in the primitive cell, and didn't keep that symmetry.", "The magnetic order is undecided, since the states that were compared may fill their orbitals differently.", "Against the structure on which the magnetic orders were first compared, the lowest one's relaxation strains the crystal by up to 1.3% and shifts atoms by up to 0.11 Å.", "Without a U, the gap in r²SCAN of a compound with moments on an open d shell can be several times too narrow."]}, "run_times": {"this_property": ["HSE06 single point with band energies (40 atoms, 3×3×3 k-mesh, bands at 5 k-points, spin-polarised): 1.9 min on 32 vCPUs (Intel Xeon).", "r²SCAN single point with independent-particle optics (40 atoms, 256 k-points, 306 bands, k·p interpolation between the k-points, spin-polarised): 6.4 min on 16 vCPUs (Intel Xeon).", "r²SCAN single point with independent-particle optics (40 atoms, 256 k-points, 1 k-point for the optics, 46 empty bands, spin-polarised): 54 s on 16 vCPUs (AMD EPYC).", "Together these used 2.9 vCPU-hours."]}}